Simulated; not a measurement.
{"material": "amorphous Ge₃₆As₃₀Te₃₄", "family": "selector and phase-change alloys", "design": {"base": "Ge", "second": "As", "second_percent": 30, "third": "Te", "third_percent": 34, "fourth": null, "fourth_percent": 0}, "nominal_atomic_percent": {"As": 30.0, "Ge": 36.0, "Te": 34.0}, "method": "One cell of this glass, which learned potentials quenched from the melt and DFT then relaxed. One cell's values scatter about the glass's. The melts were cooled under a load, which was chosen to bring six trial glasses near their measured densities. So fast a quench leaves more disorder than a real glass has, and the composition may really crystallise or unmix. VASP then calculated the cells in r²SCAN+rVV10 at one k-point, without spin. A cell counts as relaxed if no force is over 0.15 eV/Å. A learned potential proposes how the ions follow a strain or a field, and directions in which it slides are pinned. That can leave one cell's modulus a fifth too high. The moduli are Voigt's averages, an upper bound. Neighbours are counted within 0.4 Å of the sum of their covalent radii but not across four-membered rings, and their means are over the atoms. The mean bond length averages each kind of bond's median. The formation energy is from the elements' crystals and molecules, whose runs had their own cutoff and k-meshes, with no correction. The electrons' responses are plain r²SCAN's. The spectrum is of independent electrons on a finer mesh, with the empty bands raised by HSE06's shift. Tauc's line is fitted where α is 100,000 to 400,000 per cm. The index is at 1550 nm, from that spectrum alone. The index leaves out the defects' absorption, below the Tauc gap or under 0.25 eV in r²SCAN. A nearly gapless cell's index can be a fifth from the others'.", "check_against_measurements": {"summary": "Against measurements on chalcogenide films and glasses, this method's mean error, and its root-mean-square error in a change, were: density 3% low and 4% (32 cases, and 1 with no value); Young's modulus 14% low and 20% (32 cases); index 7% high and 11% (18 cases); dielectric constant κ 4% high and 24% (8 cases, and 2 with no value); Tauc gap 22% low and 29% (27 cases). Over amorphous materials of all sorts, they were 1% high and 2% for 50 bond lengths, and 1% high and 13% for 53 coordination numbers. Between like materials the Tauc gap did no better than predicting no change. There were too few cases to judge dielectric constant κ. No formation energy or thermal conductivity was compared.", "properties": {"density": {"bar": "met", "least_change_taken_as_resolved": "10%"}, "Young's modulus": {"bar": "missed, with an error in a change of 20%, against a bar of 13% and 44% for predicting no change", "least_change_taken_as_resolved": "22%"}, "refractive index": {"bar": "missed, with an error in a change of 11%, against a bar of 3.5% and 22% for predicting no change", "least_change_taken_as_resolved": "13%"}, "mean bond length": {"bar": "missed, with an error in a change of 2.7% among films, against a bar of 2% and 22% for predicting no change", "least_change_taken_as_resolved": "4%"}, "mean coordination number": {"bar": "missed, with an error in a change of 13% (15% among films), against a bar of 10% and 69% for predicting no change", "least_change_taken_as_resolved": "17%"}}, "failed": {"Tauc gap, between like materials": "an error in a change of 29%, against a bar of 9% and 24% for predicting no change"}}, "atoms_in_the_cell": {"As": 30, "Ge": 36, "Te": 34}, "density_g_per_cm3": 5.208, "youngs_modulus_gpa": 30.029, "mean_coordination": 3.0, "mean_bond_length_angstrom": 2.569, "formation_energy_ev_per_atom": 0.072, "static_dielectric_constant": 19.874, "refractive_index": 4.265, "tauc_gap_ev": 0.643, "bulk_modulus_gpa": 21.435, "shear_modulus_gpa": 11.855, "electronic_dielectric_constant": 14.834, "hse06_gap_between_levels_at_gamma_ev": 0.854, "failures": [], "structure_from_the_learned_potential": {"cubic_cell_side_angstrom": 14.224, "positions_angstrom": {"As": [[0.511, 1.605, 8.901], [0.259, 4.167, 5.777], [12.298, 6.194, 3.272], [3.759, 1.796, 13.216], [4.668, 6.226, 12.438], [5.753, 9.366, 13.421], [0.743, 7.432, 7.308], [10.805, 11.049, 4.703], [9.932, 7.607, 5.184], [2.393, 4.716, 9.945], [9.272, 11.435, 6.573], [7.696, 8.267, 12.263], [0.38, 5.502, 3.756], [6.814, 10.377, 3.547], [6.557, 8.418, 10.08], [6.222, 7.34, 3.34], [3.241, 3.33, 0.861], [7.794, 7.726, 6.413], [10.195, 10.23, 8.597], [12.862, 1.632, 1.526], [11.871, 8.562, 7.763], [10.955, 4.121, 3.469], [6.519, 5.746, 13.917], [6.642, 0.103, 6.652], [9.054, 4.968, 2.154], [6.062, 4.838, 3.435], [4.721, 4.477, 10.748], [7.156, 11.254, 14.21], [1.502, 9.793, 7.498], [6.095, 13.039, 12.871]], "Ge": [[5.6, 4.04, 1.154], [8.6, 8.304, 8.68], [0.671, 9.809, 9.786], [4.863, 12.705, 6.161], [7.906, 4.731, 8.708], [9.129, 10.947, 2.903], [1.946, 14.197, 13.147], [7.305, 10.069, 5.928], [8.691, 7.247, 3.053], [5.441, 0.527, 0.226], [8.533, 10.568, 12.262], [0.924, 11.787, 3.935], [1.419, 6.091, 11.77], [13.653, 13.654, 9.287], [10.18, 5.154, 5.539], [8.15, 14.171, 11.981], [12.761, 8.61, 10.1], [5.984, 6.095, 9.37], [4.25, 13.395, 1.849], [13.459, 10.147, 6.739], [5.991, 1.345, 8.716], [2.805, 5.465, 13.817], [0.578, 0.126, 1.054], [12.531, 5.847, 0.874], [11.669, 7.711, 12.228], [11.859, 2.417, 11.558], [3.689, 2.106, 5.057], [1.572, 7.493, 4.862], [4.98, 12.021, 3.762], [2.617, 6.79, 8.698], [2.816, 0.865, 8.561], [11.622, 13.368, 3.751], [9.075, 13.849, 7.484], [12.213, 1.6, 6.779], [9.985, 13.244, 13.521], [5.574, 7.629, 0.982]], "Te": [[7.36, 2.134, 0.824], [12.162, 4.516, 7.173], [7.946, 12.112, 10.252], [3.122, 11.93, 0.048], [14.017, 3.716, 0.374], [9.889, 6.169, 9.549], [10.181, 5.433, 14.06], [9.421, 13.384, 1.937], [7.935, 4.041, 6.227], [4.723, 6.769, 7.228], [2.411, 13.398, 6.634], [7.96, 2.466, 10.048], [12.196, 0.419, 13.365], [0.37, 2.349, 11.423], [2.615, 8.459, 10.929], [13.634, 7.956, 14.08], [0.813, 12.165, 10.944], [11.039, 10.942, 12.825], [4.509, 13.986, 10.196], [13.249, 5.949, 10.644], [3.139, 10.214, 3.671], [10.019, 0.935, 5.321], [13.745, 9.314, 4.271], [9.694, 8.939, 1.331], [12.842, 12.725, 6.945], [11.282, 0.307, 9.942], [2.934, 7.464, 1.24], [4.196, 2.977, 7.689], [6.254, 1.369, 4.373], [13.856, 1.892, 4.628], [2.318, 0.406, 3.04], [5.333, 10.59, 7.514], [13.75, 12.008, 1.581], [3.587, 4.655, 4.188]]}}, "structure_relaxed_by_dft": {"cubic_cell_side_angstrom": 14.315, "positions_angstrom": {"As": [[0.446, 1.572, 8.867], [0.218, 4.302, 5.874], [12.366, 6.239, 3.258], [3.839, 1.889, 13.312], [4.688, 6.284, 12.484], [5.771, 9.433, 13.445], [0.715, 7.485, 7.38], [10.859, 11.197, 4.677], [9.948, 7.677, 5.172], [2.431, 4.702, 9.999], [9.339, 11.447, 6.589], [7.757, 8.312, 12.33], [0.337, 5.562, 3.803], [6.836, 10.432, 3.589], [6.587, 8.474, 10.168], [6.215, 7.404, 3.329], [3.263, 3.362, 0.914], [7.838, 7.739, 6.459], [10.263, 10.277, 8.628], [13.024, 1.539, 1.41], [11.94, 8.583, 7.815], [11.015, 4.154, 3.462], [6.513, 5.8, 14.002], [6.714, 0.155, 6.691], [9.116, 5.0, 2.146], [6.108, 4.907, 3.485], [4.768, 4.523, 10.799], [7.15, 11.353, 14.263], [1.499, 9.817, 7.588], [6.152, 13.17, 12.928]], "Ge": [[5.613, 4.1, 1.202], [8.626, 8.355, 8.728], [0.609, 9.848, 9.873], [4.954, 12.829, 6.198], [7.97, 4.732, 8.87], [9.148, 11.025, 2.914], [2.16, 14.21, 13.147], [7.336, 10.098, 5.973], [8.693, 7.305, 3.05], [5.502, 0.57, 0.211], [8.544, 10.652, 12.327], [0.869, 11.877, 3.866], [1.426, 6.071, 11.835], [13.666, 13.717, 9.367], [10.235, 5.208, 5.54], [8.232, 14.242, 12.051], [12.816, 8.586, 10.173], [6.035, 6.159, 9.405], [4.334, 13.493, 1.847], [13.538, 10.212, 6.82], [6.059, 1.332, 8.878], [2.844, 5.514, 13.927], [0.716, 0.044, 0.96], [12.667, 5.868, 0.841], [11.704, 7.807, 12.359], [11.938, 2.418, 11.686], [3.799, 2.074, 5.109], [1.551, 7.58, 4.883], [5.058, 12.149, 3.796], [2.615, 6.788, 8.729], [2.791, 0.807, 8.622], [11.592, 13.521, 3.721], [9.125, 13.86, 7.531], [12.32, 1.644, 6.793], [10.075, 13.331, 13.58], [5.602, 7.717, 0.951]], "Te": [[7.39, 2.189, 0.955], [12.228, 4.606, 7.229], [8.015, 12.21, 10.3], [3.261, 11.979, 0.044], [14.12, 3.674, 0.292], [9.94, 6.236, 9.633], [10.295, 5.427, 14.152], [9.372, 13.461, 1.873], [8.063, 4.036, 6.378], [4.743, 6.893, 7.296], [2.458, 13.458, 6.661], [8.01, 2.501, 10.3], [12.38, 0.341, 13.408], [0.34, 2.387, 11.363], [2.561, 8.438, 10.98], [13.667, 8.103, 14.233], [0.734, 12.225, 11.034], [11.083, 11.006, 12.886], [4.471, 14.105, 10.368], [13.304, 5.95, 10.825], [3.162, 10.359, 3.792], [10.081, 0.884, 5.337], [13.786, 9.393, 4.33], [9.711, 8.993, 1.33], [12.876, 12.78, 7.009], [11.31, 0.289, 10.064], [2.951, 7.575, 1.213], [4.258, 2.931, 7.732], [6.378, 1.436, 4.415], [14.046, 1.997, 4.742], [2.359, 0.374, 3.057], [5.419, 10.727, 7.599], [13.923, 11.99, 1.438], [3.653, 4.64, 4.29]]}}, "run_times": ["melt and quench on a learned NEP in LAMMPS, and an anneal on PET-MAD-S 1.6, 6 runs (100 atoms): 699 to 730 s each on 4 vCPUs (Intel Xeon).", "r²SCAN+rVV10 relaxation in VASP, 6 runs (100 atoms): 370 to 1,759 s each on 16 vCPUs (AMD EPYC, Intel Xeon).", "r²SCAN response to a field in VASP, 2 runs (100 atoms): 2,325 to 2,541 s each on 16 vCPUs (Intel Xeon).", "r²SCAN+rVV10 force constants in VASP, 2 runs (100 atoms): 610 to 643 s each on 16 vCPUs (AMD EPYC).", "r²SCAN+rVV10 elastic constants in VASP, 6 runs (100 atoms): 602 to 1,612 s each on 16 vCPUs (AMD EPYC, Intel Xeon).", "HSE06 levels in VASP, 4 runs (100 atoms): 211 to 277 s each on 16 vCPUs (AMD EPYC, Intel Xeon).", "r²SCAN optical spectrum in VASP, 4 runs (100 atoms): 327 to 624 s each on 16 vCPUs (AMD EPYC, Intel Xeon).", "r²SCAN response to a field in VASP, with no result, 2 runs: 58 to 82 s each on 16 vCPUs (Intel Xeon)."]}